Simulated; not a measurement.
{"formula": "C13H12O2", "space_group": "P-1", "property": "band gap", "method": {"name": "HSE06, without phonons or spin–orbit coupling, but for the values that name the coupling", "program": "dft", "known_error": ""}, "notes": ["Coordinates of k are in the reciprocal axes of the conventional cell."], "values": {"band_gap_eV": 2.61, "gap_type": "direct", "valence_top_at": "zone-boundary point k = (0, 0.5, 0.5)", "conduction_bottom_at": "zone-boundary point k = (0, 0.5, 0.5)", "least_direct_gap_eV": 2.61, "band_gap_with_spin_orbit_eV": 2.61}, "structure": {"cell": {"a": 7.622, "b": 7.935, "c": 8.75, "alpha": 73.18, "beta": 72.38, "gamma": 82.09}, "sites": [["C", "2i", 0.0059, 0.2005, 0.1257], ["C", "2i", 0.0365, 0.3369, 0.8356], ["C", "2i", 0.0487, 0.1573, 0.2766], ["C", "2i", 0.1196, 0.3017, 0.98], ["C", "2i", 0.1328, 0.7711, 0.0876], ["C", "2i", 0.1493, 0.8539, 0.9123], ["C", "2i", 0.212, 0.2136, 0.2793], ["C", "2i", 0.2538, 0.7978, 0.1629], ["C", "2i", 0.2573, 0.719, 0.3305], ["C", "2i", 0.2851, 0.3537, 0.9819], ["C", "2i", 0.3303, 0.3082, 0.1323], ["C", "2i", 0.3859, 0.7622, 0.3883], ["C", "2i", 0.4069, 0.6882, 0.5575], ["H", "2i", 0.0031, 0.5224, 0.2024], ["H", "2i", 0.0438, 0.9195, 0.6121], ["H", "2i", 0.1566, 0.6233, 0.4106], ["H", "2i", 0.1993, 0.1732, 0.7213], ["H", "2i", 0.2493, 0.1833, 0.3949], ["H", "2i", 0.3078, 0.5884, 0.6318], ["H", "2i", 0.3603, 0.8896, 0.0864], ["H", "2i", 0.3789, 0.4257, 0.8687], ["H", "2i", 0.3902, 0.7933, 0.6199], ["H", "2i", 0.4602, 0.3462, 0.1355], ["H", "2i", 0.4823, 0.8598, 0.3035], ["H", "2i", 0.4531, 0.3708, 0.4494], ["O", "2i", 0.1589, 0.2979, 0.6902], ["O", "2i", 0.2693, 0.954, 0.8137]], "relaxed_in": "r²SCAN+rVV10", "starting_structure": "a measured one from the Crystallography Open Database"}, "ground_state": {"method": "r²SCAN+rVV10", "program": "dft", "energy_above_hull_meV_per_atom": 197, "band_gap_eV": 1.97, "magnetic_order": "none"}, "notes_on_the_results": {"notes": ["The conduction bands are as low at a point near k = (0.03, 0.39, −0.36), to within 0.01 eV.", "Spin–orbit coupling doesn't change the gap in r²SCAN on this structure, and so is taken not to change HSE06's.", "The remaining notes are on the crystal's structure and ground state.", "Its volume ends 9% smaller than in the measured structure from which it began. The calculation leaves out thermal and zero-point expansion."]}, "run_times": {"this_property": ["HSE06 single point with band energies (54 atoms, 18 k-points, bands at 7 k-points): 17 s on 16 vCPUs (AMD EPYC).", "r²SCAN single point, 2 runs (54 atoms): 4 s (18 k-points) and 10 s (96 k-points) on 16 vCPUs (AMD EPYC).", "r²SCAN single point with band energies, 4 runs (54 atoms, 18 k-points): from 4 s (bands at 7 k-points) to 11 s (bands at 90 k-points) on 16 vCPUs (AMD EPYC), summing to 24 s.", "r²SCAN+SOC single point with band energies (54 atoms, 18 k-points, with a search for the band edges over many further k-points): 11 s on 16 vCPUs (AMD EPYC).", "Together these used 18 vCPU-minutes.", "Of these, the runs added for a study of the band edges with spin–orbit coupling (methods run: r²SCAN, r²SCAN+SOC) used 13 vCPU-minutes.", "A calculation may also rest on runs that weren't added for it."]}}